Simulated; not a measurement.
{"formula": "InTaF6", "space_group": "Fm-3m", "property": "large polarons", "method": {"name": "r²SCAN, by Fröhlich's model and Feynman's solution of it, from the band masses, the Born charges and the vibrations at Γ", "program": "dft", "known_error": "In our tests on six simple semiconductors and halides, the electrons' coupling lay within 20% of the value that follows from measurements in five (listed by Devreese, arXiv:cond-mat/0004497) and was half of it in CuCl (whose measured phonon we took from memory), and holes, edges of d or f bands and compounds of Pb, Bi or Po weren't tested."}, "notes": ["Spin–orbit coupling is left out. Where an edge is made of the levels of In or Ta, other than s levels, it can change that carrier's mass severalfold, and the other values change with the mass.", "Masses are in electron masses, at the polar phonons' energy from each band edge, and α is the Fröhlich coupling. The model leaves out short-range forces, which can trap a carrier whatever its α.", "The remaining notes are on the crystal's structure and ground state.", "The gap of a halide in r²SCAN is typically 25 to 35% too narrow, by our tests.", "With spin–orbit coupling a gap in r²SCAN is usually too narrow, so it needn't be nearer the real one than the gap without."], "caution": "Some of these results are doubtful; see the notes after them.", "structure": {"cell": {"a": 9.369}, "sites": [["In", "4a", 0, 0, 0], ["Ta", "4b", 0.5, 0.5, 0.5], ["F", "24e", 0.2964, 0, 0]], "relaxed_in": "r²SCAN", "starting_structure": "a calculated one, made by putting other elements into a structure from the Materials Project or the Crystallography Open Database and relaxing it with the learned potential PET-OMat"}, "values": {"electron_frohlich_coupling": null, "electron_polaron_binding_meV": null, "electron_polaron_mass_m_e": null, "hole_frohlich_coupling": null, "hole_polaron_binding_meV": null, "hole_polaron_mass_m_e": null, "mean_longitudinal_polar_phonon_meV": null}, "ground_state": {"method": "r²SCAN", "program": "dft", "energy_above_hull_meV_per_atom": 27, "magnetic_order": "none"}, "notes_on_the_results": {"notes": ["A vibration at Γ is too near zero to tell whether the crystal would distort. It lies at 14i cm⁻¹, and its kinetic energy is 100% F.", "ε∞ is 2.03. What follows is for the undistorted crystal, and leaves out any vibration that stays imaginary with the long wave's own field. By the others, 1/ε∞ − 1/ε₀, as a mean over directions, is 0.381. The longitudinal polar modes that screen most lie between 11 and 78 meV. One mean stands for them only roughly. Of all this, only ε∞ counts as a value.", "Electrons, at L: the conductivity mass is 3.7, and α uses ⟨√m⟩² = 3.7. Summed over the polar modes, α is 19.39, and with a mean phonon of 24 meV the length √(ħ/2mω) is 6.5 Å. The polaron is bound by 1020 meV, and its mass is 9400. The polaron's binding and mass are unsure, since so strongly coupled a carrier may well trap itself and hop, which a large polaron's model doesn't describe. None of these numbers for the electrons counts as a value, since the crystal may distort.", "Holes, at L: the conductivity mass is 1.2, and α uses ⟨√m⟩² = 1.2. Summed over the polar modes, α is 11.20, and with a mean phonon of 24 meV the length √(ħ/2mω) is 11.3 Å. The polaron is bound by 388 meV, and its mass is 250. The polaron's binding and mass are unsure, since so strongly coupled a carrier may well trap itself and hop, which a large polaron's model doesn't describe. None of these numbers for the holes counts as a value, since the crystal may distort.", "The remaining notes are on the crystal's structure and ground state.", "The crystal lies 27 meV per atom above another structure of this formula, one built by analogy with a form of InTaCl₆, in space group P1."]}, "run_times": {"this_property": ["r²SCAN DFPT Γ-point phonons, permittivity and Born charges with their ground state (8 atoms, 4×4×4 k-mesh, further k-points of its own for the field's response): 52 s on 4 vCPUs (Intel Xeon).", "r²SCAN single point with band energies (8 atoms, 4×4×4 k-mesh, bands at 35 k-points): 9 s on 4 vCPUs (Intel Xeon).", "Together these used 4.1 vCPU-minutes."]}}